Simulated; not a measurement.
{"formula": "CaFe4Sb12", "space_group": "Im-3", "property": "sound speeds, the Debye temperature, and rough estimates of the thermal conductivity", "method": {"name": "Christoffel's equation for sound, starting from the crystal as relaxed in PBE+D3", "program": "dft", "run_in": "PBE+D3", "by_quantity": ["Debye temperature, longitudinal speed of sound, transverse speed of sound: PBE+D3, from the elastic constants"], "in_general": "The elastic constants, from strained cells in the ground state's own method, give the speeds and the Debye temperature. Cahill's model gives the conductivity of a glass, and Slack's formula a rough one for the crystal, with no scattering calculated and the anharmonicity guessed from Poisson's ratio. In our test on 51 measured crystals, with r²SCAN's elastic constants, Slack's was typically off by a factor of 2.6, either way. The ground state's own program gives the stresses. Our own scripts fit the elastic constants to them, and apply the published formulas."}, "values": {"longitudinal_sound_speed_of_a_polycrystal_in_km/s": 4.61, "shear_sound_speed_of_a_polycrystal_in_km/s": 2.61, "Debye_mean_of_the_sound_speeds_in_km/s": 2.87, "highest_sound_speed_in_any_direction_in_km/s": 5.08, "lowest_sound_speed_in_any_direction_in_km/s": 2.27, "acoustic_impedance_of_a_polycrystal_in_MRayl": 35.3, "Debye_temperature_from_the_elastic_constants_in_K": 305, "least_lattice_thermal_conductivity_at_300_K_by_Cahill's_model_in_W/(m_K)": 0.65, "lattice_thermal_conductivity_at_300_K_by_Slack's_formula_in_W/(m_K)": null}, "structure": {"cell": {"a": 9.078}, "sites": [["Ca", "2a", 0, 0, 0], ["Fe", "8c", 0.25, 0.25, 0.25], ["Sb", "24g", 0, 0.1615, 0.3348]], "relaxed_in": "PBE+D3", "starting_structure": "a calculated one from the Materials Project"}, "notes_on_the_results": {"notes": ["Sound, from the elastic constants by the DFT code's PBE+D3: in a polycrystal 4.61 km/s lengthwise and 2.61 in shear, from a bulk modulus of 92.9 GPa, a shear modulus of 52.3 GPa and a density of 7.66 g/cm³. Its acoustic impedance is 35.3 MRayl.", "The three waves' speeds in km/s are 5.08, 2.27 and 2.27 along a. Over all directions they range from 2.27 to 5.08.", "Debye temperature: 305 K, from a mean speed of 2.87 km/s, which is over the single crystal's directions and weights the slowest waves most.", "Cahill's model gives 0.65 W/(m K) at 300 K for the conductivity that its lattice would have as a glass, which is roughly the least that it could have.", "In PBE+D3 it is a metal, whose electrons carry and scatter heat, so Slack's estimate is left out."]}, "run_times": {"this_calculation": ["PBE+D3 relaxation in a fixed cell for the elastic constants, 3 runs (17 atoms, 9×9×9 k-mesh, spin-polarised): from 47 s (3 steps) to 11 min (5 steps) on 16 vCPUs (AMD EPYC), summing to 19 min."]}}